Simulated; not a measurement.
{"formula": "FeSbS", "space_group": "P2_1/c", "property": "point defect", "of": {"defect": "Se on S's site"}, "method": {"name": "r²SCAN supercell at one k-point, searched from several starting structures in PBEsol, corrected for its size, and set against HSE06's band edges", "program": "VASP 6.6.1, with our DFT code for the band edges and the permittivity, and pydefect 0.10.1 for the correction", "known_error": "This sort of defect wasn't checked systematically, but donors' levels deeper than 0.1 eV were 0.4 eV from measured ones on average, and anion vacancies' 0.6 eV; formation energies were 0.5 eV off for Schottky and Frenkel pairs, nearly all in halides, and a like calculation of neutral oxygen vacancies was 0.8 eV off."}, "notes": ["Charges from +2 to −2 were calculated, in a supercell of 72 atoms whose images lie 11.2 Å apart. There, at one mean-value k-point, away from Γ, VASP relaxed 15 defect structures with PBEsol, and then, with r²SCAN, the best at each charge that the defect held. A relaxation stops, often at its first step in the second functional, once it is predicted to gain under 4 meV more in the first or 8 meV in the second, and that gain is counted. One that runs out of steps may have up to 50 meV left. The size correction (after Kumagai and Oba) uses a static permittivity of 33 to 35 by axis.", "An electron that might trap itself beside it wasn't sought. Only the nearest neighbours are listed, so longer bonds may be left out. HSE06 may make the gap of a non-magnetic compound of Fe far too wide, as it does pyrite's by over 1 eV, so levels may lie nearer one edge or both than is given. The edges' error also passes into the formation energies of charged states, and of those with a shallow or localised carrier."], "caution": "Some of these results are doubtful; see the notes after them.", "structure": {"cell": {"a": 6.018, "b": 5.908, "c": 5.996, "beta": 112.19}, "sites": [["Fe", "4e", 0.1986, 0.0169, 0.1972], ["Sb", "4e", 0.3527, 0.6319, 0.1305], ["S", "4e", 0.1415, 0.137, 0.8288]], "relaxed_in": "r²SCAN", "starting_structure": "a measured one from the Crystallography Open Database"}, "values": {"host_band_gap_eV": 1.31, "stable_charges": [0], "transition_levels": [], "formation_energy_with_fermi_level_at_valence_band_top_eV": {"0": 0.15}, "formation_energy_with_fermi_level_in_mid_gap_eV": 0.15, "growth_for_these_energies": {"favours_the_defect": "most", "chemical_potentials_from_elements_at_0_K_eV": {"Se": -0.82, "S": -1.1}, "in_equilibrium_with": ["the phases into which the crystal would decompose, in its place", "solid FeS from the Materials Project", "solid FeSe from the Materials Project"]}}, "ground_state": {"method": "r²SCAN", "program": "our DFT code", "energy_above_hull_meV_per_atom": 114, "magnetic_order": "none"}, "notes_on_the_results": {"notes": ["Aligned by the mean electrostatic potential, HSE06's valence-band top lies 0.38 eV below r²SCAN's, and its conduction-band bottom 0.11 eV above r²SCAN's, whose gap is 0.83 eV with the supercell's settings. These values leave out spin–orbit coupling, which hardly changes the ground state's gap. Unless it is said below, a deep level stays put while those edges move, so its depth changes by that edge's shift.", "The defect is neutral at every Fermi level, with no level in the gap.", "At a charge of 0, it has 3 Fe at 2.29 to 2.32 Å and 1 Sb at 2.65 Å, where S had 3 Fe at 2.19 to 2.26 Å and 1 Sb at 2.59 Å.", "These energies put the crystal 114 meV per atom above its competing phases of other formulas, so it is taken as level with them, which narrows the chemical potentials' range or fixes them.", "No growth is in equilibrium with so unstable a crystal. Its own atoms' chemical potentials are on average 0.11 eV higher than those that are used, and one element's may be many times that, which would shift the formation energies, but not the levels.", "The remaining notes are on the crystal's structure and ground state.", "Without spin–orbit coupling, a narrow gap in r²SCAN of a compound of Sb, Te, Hg or Tl can be too wide as well as too narrow."]}, "run_times": {"this_property": ["Our DFT code, r²SCAN single point (12 atoms, 48 k-points): 9 s on 4 vCPUs (AMD EPYC).", "Our DFT code, HSE06 single point with band energies (12 atoms, 80 k-points, bands at 4 k-points): 2.6 min on 16 vCPUs (AMD EPYC).", "Our DFT code, HSE06 single point (12 atoms, 80 k-points): 82 s on 16 vCPUs (AMD EPYC).", "Our DFT code, r²SCAN single point with band energies (12 atoms, 96 k-points, bands at 4 k-points): 12 s on 4 vCPUs (AMD EPYC).", "Our DFT code, r²SCAN DFPT Γ-point phonons, permittivity and Born charges with their ground state (12 atoms, 120 k-points, further k-points of its own for the field's response): 58 s on 16 vCPUs (AMD EPYC).", "pydefect, finite-size charge corrections, 12 runs: 2 to 3 s each on 4 vCPUs (AMD EPYC), summing to 32 s.", "Its runs, timed or not, include those on the perfect crystal, and any on an element, but not those behind its hull of competing phases."]}}